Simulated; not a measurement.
{"property": "capture of carriers at a defect's level", "host": "α-Al₂O₃", "formula": "Al2O3", "space_group": "R-3c", "defect": "Mg on a site of Al next to an interstitial Cu", "symbol": "Mg_Al–Cu_i", "level": "(-1/-2)", "method": "Every value is calculated by DFT, and not measured, in our plane-wave PAW DFT code. Each is under its method's name: the screened hybrid HSE06; DD-r²SCAN, which is r²SCAN with a share of 1/ε∞ = 0.322 of unscreened exact exchange; the middle-range hybrid HISS; or plain r²SCAN, whose gap is too narrow. The cell has 190 sites, on r²SCAN's lattice, with one mean-value k-point and smooth cutoffs centred on 510 eV (HSE06 and HISS) and 540 eV (DD-r²SCAN and r²SCAN). Each charge's start came from a search of many sites, shapes and spins in r²SCAN and HSE06, on an earlier build. HSE06 relaxed those starts. To find two states that a downhill path joins, one charge's structure is then given the other charge and relaxed. Each method relaxed both states at those spins, and followed each along the line through the minima, with closed shells kept unpolarised. Lower electronic states were searched for at both minima's structures, and not at the other points. The points take a looser SCF tolerance than the default, which moved a test's energy by under 0.2 meV. Where the carrier leaves its orbital on the defect, the difference of the two curves is extended as a straight line. Levels have Kumagai and Oba's correction (Phys. Rev. B 89, 195205), and count from that method's own band edges. The ions beyond the cell are added, as a second vibration that a point charge displaces, to the relaxation energies, Huang–Rhys factors, light, barriers and cross-sections. Cross-sections follow Alkauskas, Yan and Van de Walle (Phys. Rev. B 90, 075202), on each method's anharmonic curves. All take HSE06's electron–phonon coupling with the bands within 26 meV of the edge, uncorrected for the cell's charge, and a point charge's Sommerfeld factor at HSE06's harmonic mean mass. That analysis is by our own code. There is no spin–orbit coupling, dispersion term, vibrational entropy or narrowing of the gap by vibrations.", "lab_check": {"result": "This kind missed most of the marks that were set before it was compared with measurements. Only its levels passed. The figures are HSE06's, mostly for Si, Ge and GaN, and no gate oxide or silicon nitride was checked.", "levels": "Passed in HSE06 and DD-r²SCAN, and missed in the other two. 55 of 57 were found, and missed by 0.13 eV on average (10% of the gap), and by up to 0.67. DD-r²SCAN's missed by 0.13, HISS's by 0.18 and r²SCAN's by 0.28. Differences within a host missed by 0.14 eV, which is 90% of their mean size, though those over 0.2 eV had the right sign in 93% of pairs. The only three in oxides (Ga₂O₃ and ZnO) were all about 0.4 eV too shallow (34 to 71% of their depth). HSE06's gaps of GaN and AlN are 8% too narrow, and the other hybrids' 5 to 16% too wide. Oxides' gaps may be further off.", "relaxation_energies": "Missed. 20 were too large by 0.17 eV on average (53% of the measured mean), as an offset and not a factor, and the other hybrids' were larger still. In GaN about 0.07 eV of that comes from how the measured ones are defined. Changes within a host were good to 28%, and those over 0.1 eV had the right sign in 96% of pairs. Ten phonon energies were 37% too low, largely as they leave out the ions beyond the cell.", "light": "Missed. All 16 energies were too low, by 0.45 eV on average (17%; DD-r²SCAN's missed by 12% and HISS's by 11%) and by up to 1.3 in ZnO, though changes over 0.2 eV within a host all had the right sign. Ten widths in GaN were within 11% on average, but their order was unreliable.", "cross_sections": "Missed badly. 30 of 44 got a value. The 16 that release under three times their relaxation energy were off by a median factor of 10, and by up to 10⁵. The other 14 were off by a median factor of about 6,000, and by up to 10¹⁰ or more, nearly all too low, as were all 7 at attractive centres.", "barriers": "Missed. The cross-sections' own had a value for only 11, which missed by 0.02 eV on average, or as much as their size. Of the 16 classical barriers on the curves, 8 were under 0.1 eV, and the rest were 0.12 to 2.3 eV. So a high barrier or a small cross-section here doesn't show that the real capture is slow."}, "known_error": "A random sample, of 69 levels of 25 defects, was repeated in HSE06 in a cell about twice as large, at one k-point. In gaps over 2 eV the levels moved by 0.3% of the gap on average, the relaxation energies by 1.5% of their mean and the barriers by 5% of theirs. In narrower gaps those were 1.3%, 7% and 27%, the last mostly in a few cases. Cross-sections typically moved under twofold, but at worst by over 10⁵ (in Ge). By the later, fuller set of those repeats, about one in nine distances between the minima, and one in seven Huang–Rhys factors, moved by 10% or more. Searching 26 crossings in all coordinates changed their barriers by about 20% of their mean, and lowered 5 by over 0.1 eV. In a small cell, VASP's HSE06 repeated 172 sums of the two relaxation energies to 0.3% of their mean in the wider gaps, and to 0.5% in the narrower. In one more it ended in another electronic state, and was 55% higher. A barrier that rests on an extended curve is rough. Searching 61 defects again, with three times the random moves, found a lower state at 7 of their 183 stable charges (4%).", "definitions": "Q is the mass-weighted distance along the straight line from the higher charge's minimum (x = 0) to the lower's (x = 1). A charge's relaxation energy is its energy at the other's structure above its own minimum. Its phonon energy is from the cell's curvature along Q about that minimum, and its Huang–Rhys factor counts the phonons in its relaxation. A barrier on the curves is the least classical energy at which the two states meet, with the carrier at its band's edge. Tunnelling or a crossing off the line can make a real activation energy far lower, and a repulsive centre's field adds to it. Marcus's is (released − λ)²/4λ, for the mean relaxation energy λ, where the two are within twofold. A capture is inverted if it releases more than the final charge's relaxation energy. Light's energies are vertical ones, between the level and that band's edge. They're given where they lie in the gap and both charges keep the carrier on the defect, and don't show that it glows. A width is at half height, for a Gaussian. It takes one vibration along the line for all those in the cell, and so is narrower than they would give wherever soft and stiff ones both take part. A cross-section is for direct capture by many phonons alone, into one final structure, and is the coefficient over √(3kT/m), with the density-of-states mass. It leaves out capture through excited or hydrogen-like states, other vibrations, Auger capture and light, so a real one can be far larger. The carrier is taken to be in its band, though many oxides trap holes by themselves. A host's atom between the sites, with an empty site beside it, has sometimes just swung aside by about 1 Å, with its bonds whole. A small v is a vacancy.", "notes_with_values_in_HSE06_unless_they_name_another_method": ["Some of these results are doubtful; see the notes after them."], "band_gap_eV": {"HSE06": 8.11, "DD-r²SCAN": 10.15, "HISS": 9.45, "r²SCAN": 7.15}, "level_above_valence_band_eV": {"HSE06": 6.86, "DD-r²SCAN": 8.1, "HISS": 7.63, "r²SCAN": 6.06}, "distance_between_the_minima_u½Å": {"HSE06": 4.34, "DD-r²SCAN": 4.47, "HISS": 4.42, "r²SCAN": 4.41}, "longest_move_of_an_atom_Å": {"HSE06": 0.63, "DD-r²SCAN": 0.62, "HISS": 0.61, "r²SCAN": 0.64}, "part_of_each_relaxation_energy_from_ions_beyond_the_cell_eV": 0.39, "states": [{"charge": -1, "net_spin_μB": 1, "structure_in_HSE06": "One Cu lies between the sites, with 6 O at 2.04 to 2.41 Å, 4 Al at 2.20 to 2.53 Å and 1 Mg at 2.62 Å. One Mg lies on a 6-fold site of Al, with 6 O at 1.94 to 2.22 Å. Those two atoms are 2.62 Å apart. Of the host's other atoms, these have drawn apart: Al–O from 1.97 to 2.63 Å.", "relaxation_energy_eV": {"HSE06": 2.25, "DD-r²SCAN": 2.44, "HISS": 2.42, "r²SCAN": 2.19}, "phonon_energy_meV": {"HSE06": 31, "DD-r²SCAN": 34, "HISS": 34, "r²SCAN": 30}, "Huang_Rhys_factor": {"HSE06": 63.0, "DD-r²SCAN": 64.0, "HISS": 63.0, "r²SCAN": 64.0}}, {"charge": -2, "net_spin_μB": 0, "structure_in_HSE06": "One O lies between the sites, with 4 Al at 1.80 to 1.95 Å and 2 O at 2.16 to 2.23 Å. One Cu lies between the sites, with 6 O at 2.04 to 2.53 Å and 4 Al at 2.19 to 2.33 Å. One Mg lies on a 6-fold site of Al, with 6 O at 1.95 to 2.18 Å. A 4-fold site of O is empty, 1.23 Å from the O, 1.49 Å from the Cu and 3.18 Å from the Mg.", "relaxation_is_a_rough_one_from_an_extended_curve_in": "HSE06 and r²SCAN", "relaxation_energy_eV": {"HSE06": 2.06, "DD-r²SCAN": 2.32, "HISS": 2.4, "r²SCAN": 1.9}, "phonon_energy_meV": {"HSE06": 49, "DD-r²SCAN": 49, "HISS": 49, "r²SCAN": 48}, "Huang_Rhys_factor": {"HSE06": 38.0, "DD-r²SCAN": 43.0, "HISS": 45.0, "r²SCAN": 35.0}}], "electron_capture": {"reaction": "Mg_Al–Cu_i(-1) + e⁻ → Mg_Al–Cu_i(-2)", "centre": "repulsive", "energy_released_eV": {"HSE06": 1.25, "DD-r²SCAN": 2.05, "HISS": 1.82, "r²SCAN": 1.09}, "barrier_on_the_curves_eV": {"DD-r²SCAN": 0.02, "HISS": 0.07}, "Marcus's_barrier_eV": {"HSE06": 0.09, "DD-r²SCAN": 0.01, "HISS": 0.04, "r²SCAN": 0.11}, "absorbed_light_that_frees_the_carrier_eV": {"HSE06": 3.5, "DD-r²SCAN": 4.49, "HISS": 4.24, "r²SCAN": 3.28}, "direct_multiphonon_cross_section_at_300_K_cm²": {"HSE06": 3.8e-17, "DD-r²SCAN": 2.7e-15, "HISS": 4.7e-16, "r²SCAN": 1.7e-17}, "its_range_among_the_hybrids_in_decades": 1.9, "in_HSE06": {"coupling_eV_per_u½Å": 0.13, "coupling_taken_at": "Mg_Al–Cu_i(-2)", "Sommerfeld_factor_at_300_K": 0.011, "coefficient_at_300_K_cm³_per_s": 7.2e-10, "cross_section_cm²": {"150 K": 1.9e-18, "450 K": 1.7e-16}, "its_activation_energy_near_300_K_eV": 0.1}}, "hole_capture": {"reaction": "Mg_Al–Cu_i(-2) + h⁺ → Mg_Al–Cu_i(-1)", "centre": "attractive", "energy_released_eV": {"HSE06": 6.86, "DD-r²SCAN": 8.1, "HISS": 7.63, "r²SCAN": 6.06}, "barrier_on_the_curves_eV": {"HSE06": "over 2.5", "DD-r²SCAN": "over 2.5", "HISS": "over 2.5", "r²SCAN": "over 2.5"}, "Marcus's_barrier_eV": {"HSE06": "over 2.5", "DD-r²SCAN": "over 2.5", "HISS": "over 2.5", "r²SCAN": 1.98}, "emitted_light_eV": {"HSE06": 4.61, "DD-r²SCAN": 5.66, "HISS": 5.21, "r²SCAN": 3.87}, "its_width_at_0_K_eV": {"HSE06": 0.67, "DD-r²SCAN": 0.68, "HISS": 0.68, "r²SCAN": 0.66}, "doubts_on_the_cross_section": "In HSE06 the capture releases over three times its relaxation energy, where one vibration gives far too little, and other routes usually take over. An attractive centre often captures much faster through its hydrogen-like states.", "direct_multiphonon_cross_section_at_300_K_cm²": {"HSE06": "under 1e-24", "DD-r²SCAN": "under 1e-24", "HISS": "under 1e-24", "r²SCAN": "under 1e-24"}, "in_HSE06": {"coupling_eV_per_u½Å": 0.023, "coupling_taken_at": "Mg_Al–Cu_i(-2)", "Sommerfeld_factor_at_300_K": 31.0}}, "agreement_between_methods": {"the_level_lies": {"in the gap's upper half": "HSE06, DD-r²SCAN, HISS and r²SCAN"}, "the_lower_barrier_on_the_curves_is": {"the electron's": "HSE06, DD-r²SCAN, HISS and r²SCAN"}, "the_electron's_capture_is": {"not inverted": "HSE06, DD-r²SCAN, HISS and r²SCAN"}, "the_hole's_capture_is": {"inverted": "HSE06, DD-r²SCAN, HISS and r²SCAN"}, "range_of_λ_among_the_hybrids_as_percent_of_its_mean": 11}, "atoms_in_HSE06": {"orbital_that_takes_the_carrier": "By Löwdin's projections at x = 0.5 and one k-point, which can make like atoms differ, it has 18% on Al3 (mostly p), 18% on Cu1 (mostly s), 14% on O5 (mostly p), 10% on Al4 (mostly p), 6% on O4 (mostly p) and 5% on O8 (mostly p), and 3% on the half of the atoms that is furthest from the defect.", "bonds_and_near_distances_that_change_most_Å_from_-1_to_-2": ["O5–Al5 2.825 → 1.904", "O5–Cu1 2.064 → 2.530", "O8–Al4 2.162 → 2.548", "O11–Al4 2.021 → 2.313", "Al4–O10 2.021 → 2.292", "Al5–O12 1.995 → 2.263"], "columns": "atom | place at x = 0, in Å from the defect's middle | move to x = 1, in Å | moments at x = 0 and 1, in μB | Bader charges likewise", "nearest_atoms": ["Cu1 | -1.01 -0.82 0.11 | -0.05 -0.17 -0.01 | 0.18 0.00 | 0.06 -0.67", "Mg1 | 1.01 0.82 -0.11 | -0.02 -0.03 -0.01 | 0.01 0.00 | 1.74 1.74", "O1 | 1.98 2.29 -0.94 | -0.01 -0.01 0.00 | 0.00 0.00 | -1.72 -1.72", "O2 | 1.74 -0.79 -0.94 | -0.02 -0.02 -0.02 | 0.03 0.00 | -1.74 -1.74", "O3 | -0.78 0.96 -0.99 | -0.01 0.00 0.03 | 0.02 0.00 | -1.68 -1.69", "O4 | 0.36 -0.48 1.57 | -0.07 0.02 -0.06 | 0.10 0.00 | -1.68 -1.68", "O5 | -0.69 -2.17 -1.42 | -0.13 -0.26 -0.56 | 0.16 0.00 | -1.66 -1.74", "O6 | 2.51 0.85 1.34 | -0.02 -0.01 -0.01 | 0.00 0.00 | -1.72 -1.72", "O7 | 0.22 2.12 1.33 | 0.00 0.01 0.00 | 0.00 0.00 | -1.72 -1.72", "O8 | -2.22 -2.04 1.38 | -0.07 0.10 0.15 | 0.05 0.00 | -1.69 -1.67", "Al1 | -1.47 -0.55 -2.03 | 0.00 -0.03 0.01 | 0.01 0.00 | 2.57 2.55", "Al2 | -1.39 -0.53 2.32 | -0.03 0.01 0.03 | 0.02 0.00 | 2.57 2.58", "O9 | -3.09 -0.65 -0.96 | -0.02 0.01 0.01 | 0.01 0.00 | -1.71 -1.71", "Al3 | 1.05 -1.93 0.54 | -0.07 -0.04 -0.02 | 0.16 0.00 | 2.46 2.49", "Al4 | -1.35 -3.31 -0.14 | 0.09 0.09 -0.28 | 0.05 0.00 | 2.57 2.47", "O10 | 0.06 -3.35 1.30 | 0.06 0.00 0.10 | 0.05 0.00 | -1.76 -1.74", "O11 | -2.13 -4.56 1.25 | 0.00 0.02 0.02 | 0.00 0.00 | -1.73 -1.72", "Al5 | -1.39 -3.29 -3.91 | 0.09 0.12 0.25 | 0.00 0.00 | 2.59 2.58", "O12 | -2.86 -3.32 -5.26 | -0.02 0.01 -0.01 | 0.00 0.00 | -1.72 -1.72"]}, "curves_in_HSE06": {"columns": "x | Q in u½Å | the cell's energy in eV above its own minimum, of Mg_Al–Cu_i(-1) | of Mg_Al–Cu_i(-2). Brackets mark a point that the curve leaves out, as one charge's electrons are changing their state there or before it, and a dash one that wasn't obtained.", "points": ["-0.94 | -4.07 | 2.668 | (4.529)", "-0.74 | -3.20 | 1.465 | (3.318)", "-0.51 | -2.19 | 0.624 | (2.467)", "-0.26 | -1.13 | 0.155 | (1.962)", "0.00 | 0.00 | 0.000 | (1.582)", "0.17 | 0.72 | 0.059 | 1.313", "0.33 | 1.45 | 0.227 | 1.001", "0.50 | 2.17 | 0.489 | 0.670", "0.67 | 2.89 | 0.838 | 0.356", "0.83 | 3.61 | 1.278 | 0.109", "1.00 | 4.34 | 1.854 | 0.000", "1.20 | 5.21 | 2.904 | 0.263", "1.29 | 5.59 | 3.617 | 0.642", "1.40 | 6.06 | 4.823 | 1.466", "1.49 | 6.47 | 6.350 | 2.681"]}, "host_crystal": {"primitive_cell_Å": ["-4.7596 0.0000 0.0000", "2.3798 -4.1219 0.0000", "-2.3798 1.3740 4.3321"], "supercell_matrix": [[-2, -3, -1], [0, 2, -1], [3, 0, -1]], "nearest_image_Å": 12.7, "means_over_directions_in_r²SCAN": {"optical_permittivity": 3.1, "static_permittivity": 10.1, "mean_longitudinal_optical_phonon_meV": 108}, "masses_of_one_band_and_valley_in_HSE06": {"electron": {"density_of_states": 0.38, "harmonic_mean": 0.38}, "hole": {"density_of_states": 2.1, "harmonic_mean": 0.9}}}, "notes_on_the_results": {"notes_with_values_in_HSE06_unless_they_name_another_method": ["This Mg_Al–Cu_i(-1) lies 0.34 eV above the lowest that was found at that charge, which is no longer the defect as it's named. The level between the two charges' lowest states is at 7.20 eV from the valence band's edge.", "Mg_Al–Cu_i(-1) is never the lowest charge among the forms that keep its name (a negative U), by at least 0.53 eV: 0 and -2 are equal at 7.60 eV from the valence band's edge.", "In the search for starts this pair at -2 lay above its separated parts at every Fermi level, so there it isn't bound, and would last only while they can't move.", "In HSE06, DD-r²SCAN, HISS and r²SCAN an atom moves by over 0.6 Å, so one straight vibration describes the change only roughly."]}, "run_times": ["HSE06 relaxation and search for lower electronic states in our DFT code, 4 runs (191 atoms): 23 to 36 s each on one H100.", "HSE06 in our DFT code: both charges' relaxations, the points of both curves, and the searches for lower electronic states (191 atoms): 165 s on one H100.", "HSE06 relaxation of the perfect supercell, and band edges in the primitive cell, in our DFT code (190 atoms): 22 s on one H200.", "HSE06 electron–phonon couplings with the band edges in our DFT code (191 atoms): 139 s on one H100.", "DD-r²SCAN in our DFT code: both charges' relaxations, the points of both curves, and the searches for lower electronic states (191 atoms): 273 s on one H100.", "DD-r²SCAN relaxation of the perfect supercell, and band edges in the primitive cell, in our DFT code (190 atoms): 14 s on one H200.", "HISS in our DFT code: both charges' relaxations, the points of both curves, and the searches for lower electronic states (191 atoms): 230 s on one H100.", "HISS relaxation of the perfect supercell, and band edges in the primitive cell, in our DFT code (190 atoms): 28 s on one H200.", "r²SCAN in our DFT code: both charges' relaxations, the points of both curves, and the searches for lower electronic states (191 atoms): 637 s on 32 vCPUs (Intel Xeon 6975P-C).", "r²SCAN relaxation of the perfect supercell, and band edges in the primitive cell, in our DFT code (190 atoms): 12 s on 32 vCPUs (AMD EPYC)."]}